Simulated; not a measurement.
{"formula": "ZrTi2Zn", "space_group": "P4/mmm", "property": "magnetic moments under pressure", "method": {"name": "r²SCAN, from cells of slightly less and more volume with the shape and atoms relaxed, at 0 K", "program": "dft", "known_error": "In our tests of r²SCAN on three strongly magnetic metals, the net moment's fall with pressure was within 12% of the measured one in two of them, but three times too small in YFe₂, and in 29 crystals whose d ln m/d ln V was 1 or more, another meta-GGA found no magnetic order in half, and typically differed by a factor of two in the rest."}, "notes": ["The remaining notes are on the crystal's structure and ground state.", "r²SCAN can give a metal moments that are too large, or that the real one lacks, and can choose the wrong order."], "caution": "Some of these results are doubtful; see the notes after them.", "structure": {"cell": {"a": 4.123, "c": 4.176}, "sites": [["Zr", "1a", 0, 0, 0], ["Ti", "2e", 0, 0.5, 0.5], ["Zn", "1c", 0.5, 0.5, 0]], "relaxed_in": "r²SCAN", "starting_structure": "a calculated one from the Alexandria database"}, "values": {"log_moment_slope_with_log_volume": null, "hydrostatic_bulk_modulus_GPa": null}, "ground_state": {"method": "r²SCAN", "program": "dft", "energy_above_hull_meV_per_atom": 59, "magnetic_order": "antiferromagnetic"}, "notes_on_the_results": {"notes": ["Under pressure the cell's shape doesn't follow smoothly, so the numbers that follow may be far off, and don't count as results. With 2% less and more volume (steps of 0.02 in ln V), and the shape and atoms relaxed, in the same magnetic order, the pressure changes by +2.45 and −2.21 GPa, which is a bulk modulus of 116 GPa. Each 1% of volume changes a by 0.49% and c by 0.03%. The integral of the spin density's size, which is 0.57 μB per atom, changes by −3.96% when squeezed and by +6.23% when stretched, so d ln m/d ln V is 2.55."]}, "run_times": {"this_property": ["r²SCAN relaxation in a fixed cell, 7 runs (8 atoms, 576 k-points, spin-polarised, 1 step): 15 to 29 s each on 16 vCPUs (Intel Xeon), summing to 2.6 min."]}}